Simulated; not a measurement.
{"formula": "Sr3Se2S", "space_group": "P-3m1", "property": "large polarons", "method": {"name": "r²SCAN+rVV10, by Fröhlich's model and Feynman's solution of it, from the band masses, the Born charges and the vibrations at Γ, with the response to a field in r²SCAN", "program": "dft", "known_error": "In our tests on six simple semiconductors and halides, the electrons' coupling lay within 20% of the value that follows from measurements in five (listed by Devreese, arXiv:cond-mat/0004497) and was half of it in CuCl (whose measured phonon we took from memory), and holes, edges of d or f bands and compounds of Pb, Bi or Po weren't tested."}, "notes": ["Spin–orbit coupling is left out. Where an edge is made of the levels of Se, other than s levels, it can change that carrier's mass severalfold, and the other values change with the mass.", "Masses are in electron masses, at the polar phonons' energy from each band edge, and α is the Fröhlich coupling. The model leaves out short-range forces, which can trap a carrier whatever its α.", "The remaining notes are on the crystal's structure and ground state.", "The gap in r²SCAN+rVV10 is typically 20 to 30% too narrow, by our tests."], "values": {"electron_frohlich_coupling": 1.72, "electron_polaron_binding_meV": 51, "electron_polaron_mass_m_e": 0.57, "hole_frohlich_coupling": 2.17, "hole_polaron_binding_meV": 65, "hole_polaron_mass_m_e": 1.2, "mean_longitudinal_polar_phonon_meV": 29}, "structure": {"cell": {"a": 4.359, "c": 10.686}, "sites": [["Sr", "1a", 0, 0, 0], ["Sr", "2d", "1/3", "2/3", 0.3406], ["Se", "2d", "1/3", "2/3", 0.8297], ["S", "1b", 0, 0, 0.5]], "relaxed_in": "r²SCAN+rVV10", "starting_structure": "a calculated one from the Open Quantum Materials Database"}, "ground_state": {"method": "r²SCAN+rVV10", "program": "dft", "energy_above_hull_meV_per_atom": 5, "magnetic_order": "none"}, "notes_on_the_results": {"notes": ["ε∞ is 4.59 and ε₀ is 10.2, and 1/ε∞ − 1/ε₀, as a mean over directions, is 0.120. The longitudinal polar modes that screen most lie between 25 and 32 meV.", "Electrons, at M: the conductivity mass is 0.40, and α uses ⟨√m⟩² = 0.44. Summed over the polar modes, α is 1.72, and with a mean phonon of 29 meV the length √(ħ/2mω) is 17.4 Å. The polaron is bound by 50.9 meV, and its mass is 0.57. With the band's anisotropy, the coupling is taken to add to the polaron's mass as α = 1.93 would in a round band. By direction and band, the masses run from about 0.29 to 1.2 or more, so one mass stands for them only roughly.", "Holes, at Γ: the conductivity mass is 0.74, and α uses ⟨√m⟩² = 0.70, over 2 bands. Summed over the polar modes, α is 2.17, and with a mean phonon of 29 meV the length √(ħ/2mω) is 13.8 Å. The polaron is bound by 64.8 meV, and its mass is 1.2. The bands' mixing, which is left out, would make the polaron heavier. By direction and band, the masses run from about 0.25 to 1.3 or more, so one mass stands for them only roughly."]}, "run_times": {"this_property": ["r²SCAN+rVV10 finite-difference Γ-point phonons with their ground state (6 atoms, 81 k-points): 15 s on 16 vCPUs (AMD EPYC).", "r²SCAN DFPT permittivity and Born charges with their ground state (6 atoms, 81 k-points, further k-points of its own for the field's response): 27 s on 4 vCPUs (AMD EPYC).", "r²SCAN+rVV10 single point with band energies, 2 runs (6 atoms, 81 k-points): 13 s (bands at 98 k-points) and 13 s (bands at 56 k-points) on 4 vCPUs (AMD EPYC).", "Together these used 7.5 vCPU-minutes."]}}